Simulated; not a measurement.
{"formula": "CaCuGa6", "space_group": "P4/mmm", "property": "optical response and colour of a metal", "method": {"name": "r²SCAN", "program": "dft", "known_error": "In our tests on 21 metals, its reflectance near 633 nm missed the measured one by 4 percentage points in the median, but by 19 to 28 in copper, TiN and AuAl₂, and in an earlier test by 38 in VN."}, "notes": ["The spectrum is that of independent particles, without local fields or spin–orbit coupling. The free electrons' damping isn't calculated, but taken as 0.1 eV. The transitions between bands are smeared by 0.1 eV, and their lifetimes, which would smooth peaks and dips, are left out.", "A reflectance is a flat surface's at normal incidence, and the colour is that of its mirror reflection in daylight. They and ε are means over polarisations. The film is free-standing and has that mean ε, and the sunlight is AM1.5G. The sphere is far smaller than the wavelength, and a value for a range is a mean over photon energy. The dip is the lowest clear local minimum from 390 to 750 nm, and its place is only rough.", "The lowest plasmon is taken as the first energy at which ε₁ rises through zero with an ε₂ under 2, or under 5 if that zero is sharp. The strongest peak of energy loss can lie far higher. Over 8 eV ε₁ often grazes zero, so the plasmon can be many eV wide, and another zero could have counted. Its energy hasn't been tested against measurement."], "structure": {"cell": {"a": 4.323, "c": 7.815}, "sites": [["Ca", "1a", 0, 0, 0], ["Cu", "1b", 0, 0, 0.5], ["Ga", "2h", 0.5, 0.5, 0.1546], ["Ga", "4i", 0, 0.5, 0.3321]], "relaxed_in": "r²SCAN", "starting_structure": "a calculated one from the Alexandria database"}, "values": {"unscreened_plasma_energy_of_free_electrons_eV": 5.53, "least_unscreened_plasma_energy_over_polarisations_eV": 4.09, "polarisation_of_plasmon_and_onset": "across c", "lowest_plasmon_eV": 13.86, "interband_onset_eV": null, "reflectance_percent": {"450 nm": 62, "550 nm": 63, "633 nm": 60, "650 nm": 60}, "permittivity_at_633_nm": {"ε1": -2.1, "ε2": 28}, "dip_in_reflectance": {"wavelength_nm": 720, "reflectance_percent": 58}, "interband_ε2": {"0.5 eV": 79, "0.75 eV": 37, "1 eV": 28, "1.25 eV": 26, "1.5 eV": 24, "2 eV": 28, "3 eV": 21, "5 eV": 5.6}, "plasmonic_quality_−ε1/ε2_at_633_nm": 0.07, "colour_CIELAB": {"L*": 83, "a*": -1, "b*": 0, "C*": 1}, "sunlight_absorbed_by_an_opaque_piece_percent": 33, "daylight_through_a_10_nm_film_percent": 16, "width_of_hyperbolic_range_eV": 0.0, "absorption_of_a_small_sphere_in_water_um2_per_um3": {"400 to 700 nm": 10, "700 to 1350 nm": 4.6}, "mean_interband_ε2_from_800_to_2500_nm": 35}, "ground_state": {"method": "r²SCAN", "program": "dft", "energy_above_hull_meV_per_atom": 0, "magnetic_order": "none"}, "notes_on_the_results": {"notes": ["The free electrons' plasma energy is 5.53 eV (6.1 across c and 4.1 along c). The plasmon is given for light polarised across c, where the crystal conducts best. With the transitions between bands, the lowest plasmon lies at 13.86 eV, where that polarisation's ε₁ rises through zero and ε₂, with the free electrons' part, is 0.24.", "For light polarised across c, the ε₂ of the transitions between bands is already over 1 at 0.3 eV, the lowest energy that is looked at, so no onset is given. A clear window, in which it stays under 1 just above the plasmon, is looked for only where the plasmon lies under 5 eV.", "At 633 nm, by axis, ε is −7.7 + 31i across c and 9.2 + 21i along c. Depending on the polarisation, it reflects 65% across c and 50% along c, a contrast of 15 points.", "The absorption of a small sphere of it in water has no strong, clear peak between 0.5 and 5 eV, but rises to 76 μm² per μm³ by 5 eV. The sphere's plasmon needs ε₁ near −3.5 and a small ε₂.", "From 0.83 eV to 2.85 eV, ε₁ is negative for one polarisation and positive for another. But to count as hyperbolic it has to be larger in size than ε₂ in both, and no such range is 0.05 eV wide. Within that stretch it comes nearest at 2.09 eV, where ε is −12 + 30i across c and 9.5 + 24i along c."]}, "run_times": {"this_property": ["r²SCAN single point with independent-particle optics (8 atoms, 392 k-points, 49 empty bands, k·p interpolation between the k-points): 16 min on 4 vCPUs (AMD EPYC)."]}}